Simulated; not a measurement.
{"formula": "Dy3Au3Sb4", "space_group": "I-43d", "property": "refractive index and optical absorption", "method": {"name": "r²SCAN by independent particles, moved to HSE06's gap, without excitons, local fields, phonons or spin–orbit coupling", "program": "our DFT code"}, "notes": ["If p, d or f levels of Au and Sb form a band edge, spin–orbit coupling mixes them, which can brighten a weak or forbidden transition, though not one that parity forbids. The 4f electrons of Dy are held in the core, so every transition from or to them is missing, and the real crystal can absorb light below these onsets.", "The onsets share the error of HSE06's gap. In our tests on six semiconductors with 4f electrons in the core, HSE06's gap was narrower than the measured one, mostly an edge of absorption, by 0.35 eV on average and by up to 0.6.", "The remaining notes are on the crystal's structure and ground state.", "Dy is calculated as trivalent, with its 4f electrons held in the core, so their moment and levels are left out. Its PAW file is pslibrary's, regenerated with an added f projector that was set by agreement with VASP.", "The ground state's values with spin–orbit coupling are our DFT code's without it, plus the changes that VASP finds in r²SCAN, since our DFT code can't add it with our PAW files that hold 4f electrons in the core."], "caution": "Some of these results are doubtful; see the notes after them.", "values": {"refractive_index_at_long_wavelengths": 4.59, "electronic_permittivity": 21.1, "refractive_index_at_589_nm": 5.37, "abbe_number": null, "onset_of_direct_absorption_at_1_per_μm_eV": 1.26, "onset_above_band_gap_eV": 0.31, "onset_of_direct_absorption_at_10_per_μm_eV": 1.62, "direct_absorption_at_589_nm_per_μm": 78, "efficiency_of_an_ideal_solar_cell_0.5_μm_thick_by_direct_absorption_percent": 23.1}, "structure": {"cell": {"a": 9.878}, "sites": [["Dy", "12a", 0.375, 0, 0.25], ["Au", "12b", 0.875, 0, 0.25], ["Sb", "16c", 0.0874, 0.0874, 0.0874]], "relaxed_in": "r²SCAN", "starting_structure": "a calculated one from the Materials Project"}, "ground_state": {"method": "r²SCAN", "program": "our DFT code", "energy_above_hull_meV_per_atom": 0, "magnetic_order_without_4f_moments": "none"}, "notes_on_the_results": {"notes": ["Every transition is moved up by 0.21 eV, which makes the least direct gap 1.13 eV, as in HSE06. The band gap in HSE06 is 0.95 eV, and without phonons nothing is absorbed between the two.", "The transition across r²SCAN's least direct gap, at Γ, is weak: its Kane energy 2|p|²/m is 0.06 eV, as a mean over polarisations. Several states lie at each end, and the Kane energy is summed over those at one end. The first transition at that point whose mean Kane energy is 1 eV or more lies 0.50 eV higher.", "Up to 8 eV, the mean ε₂, smoothed by 0.1 eV, has a peak of 35 at 2.0 eV.", "Light of 589 nm lies above the direct gap, so the index there is the real part of a complex one, which we haven't tested and which can change fast with the wavelength. The index doesn't rise from 656 nm to 486, where it is 6.38 and 4.57, so it has no Abbe number.", "Sunlight (AM1.5G) offers 50.8 mA/cm² above the band gap of 0.95 eV, of which a film 500 nm thick on a mirror, with no reflection at its front, absorbs 38.3 by direct transitions. With only the radiative loss of a perfect absorber with that gap, a film's efficiency would be 23.1%.", "Spin–orbit coupling, which is left out, narrows the least direct gap by an estimated 0.13 eV, and may move the onsets by as much.", "The remaining notes are on the crystal's structure and ground state.", "Without spin–orbit coupling, a narrow gap in r²SCAN of a compound of Sb, Te, Hg or Tl can be too wide as well as too narrow."], "on_the_method": {"known_error": "We have no test with 4f electrons held in the core, and in our tests on 54 other crystals with direct gaps over 1.2 eV, it missed the refractive index measured below the gap by 3% on average."}}, "run_times": {"this_property": ["Our DFT code, HSE06 single point with band energies (20 atoms, 32 k-points, bands at 1 k-point): 3.8 min on 16 vCPUs (AMD EPYC).", "Our DFT code, r²SCAN single point with independent-particle optics, 2 runs (20 atoms, 4×4×4 k-mesh): 55 s (1 k-point for the optics, 60 empty bands) and 12 min (119 empty bands, k·p interpolation between the k-points) on 4 vCPUs (AMD EPYC).", "Together these used 1.9 vCPU-hours."]}}